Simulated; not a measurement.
{"formula": "LaSc2Ga2", "space_group": "I4/mmm", "property": "relaxed structure and formation energy", "method": {"name": "r²SCAN", "program": "dft", "known_error": "On alloys and other crystals with few anions or none in our tests, it missed measured formation enthalpies by 0.05 eV per atom and volumes by 1.5% on average. Its competing phases and elements may have used any of our builds. Put on one zero, their energies agreed within 0.13 meV per atom in nine of ten, but about one magnetic run in fifty ended in another state."}, "notes": ["A learned potential took the relaxation's first steps, and DFT finished it. No distortion of lower symmetry was looked for, except any that an order of spins or orbitals brings, so the crystal may be unstable against one.", "The hull is built from a list of measured and predicted phases of these elements, in the same method. Most of those were relaxed by a learned potential and then loosely by DFT, which in a few left the potential's cell as it was.", "In our tests the cohesive energies of 22 transition metals missed by 0.4 eV per atom on average, and a compound carries its elements' errors in proportion.", "The states at the Fermi level are averaged over about 0.1 eV.", "The formation energy is relative to double hcp La, hcp Sc (ferromagnetic in r²SCAN, unlike the real metal; the moments lower that metal by about 40 meV per Sc atom) and α-Ga.", "Our list of phases has no other structure of this formula, so none was compared."], "caution": "Some of these results are doubtful; see the notes after them.", "values": {"formation_energy_eV_per_atom": -0.569, "energy_above_hull_meV_per_atom": 54, "cohesive_energy_eV_per_atom": 4.1, "band_gap_eV": 0.0, "states_at_fermi_level_per_eV_per_atom": 0.67, "unenhanced_sommerfeld_coefficient_mJ_per_K2_per_mol_of_atoms": 1.58, "density_g_per_cm3": 5.04, "volume_Å3_per_atom": 24.24, "magnetic_order": "antiferromagnetic", "kind_of_order_is_decided_in_this_method": false, "net_moment_μB_per_formula_unit": 0.0, "dimensions_of_bonding": 3, "is_polar": false, "nearest_neighbours_Å": {"Ga–Ga": 2.52, "Sc–Ga": 2.86, "La–Ga": 3.39}, "neighbours": {"La": "8 Ga at 3.39 Å and 8 Sc at 3.78 Å", "Sc": "4 Ga at 2.86 Å, 4 Sc at 3.15 Å and 4 La at 3.78 Å [distorted cuboctahedron]", "Ga": "1 Ga at 2.52 Å, 4 Sc at 2.86 Å and 4 La at 3.39 Å"}, "lowest_mixture_of_other_formulas": [{"formula": "Sc3Ga2", "space_group": "I4/mcm", "share_of_atoms": 0.667, "formation_energy_eV_per_atom": -0.643, "structure_is_from": "the Materials Project"}, {"formula": "La5Ga3", "space_group": "P4/ncc", "share_of_atoms": 0.267, "formation_energy_eV_per_atom": -0.557, "structure_is_from": "the Materials Project"}, {"formula": "LaGa", "space_group": "Cmcm", "share_of_atoms": 0.067, "formation_energy_eV_per_atom": -0.69, "structure_is_from": "the Materials Project"}], "energy_above_that_mixture_meV_per_atom": 54}, "structure": {"cell": {"a": 4.456, "c": 12.208}, "sites": [["La", "2a", 0, 0, 0], ["Sc", "4d", 0, 0.5, 0.25], ["Ga", "4e", 0, 0, 0.3969]], "relaxed_in": "r²SCAN", "before_relaxation": {"source": "a calculated one from the Alexandria database", "space_group": "I4/mmm", "cell": {"a": 4.437, "c": 12.34}, "sites": [["La", "2a", 0, 0, 0], ["Sc", "4d", 0, 0.5, 0.25], ["Ga", "4e", 0, 0, 0.3972]]}}, "notes_on_the_results": {"notes": ["The magnetic order is undecided, since the lowest states are too close to rank with confidence. Only some starts reach its moments, and DFT often gives such a metal moments that the real one lacks, so this one's may not be real."]}, "run_times": {"relaxation_and_ground_state": ["The learned potential PET-MAD, first guess at the structure, which DFT may not use (5 atoms): 16 s on 4 vCPUs (AMD EPYC).", "r²SCAN single point, 13 runs: from 7 s (5 atoms, 256 k-points, light settings) to 33 s (10 atoms, 128 k-points, spin-polarised, light settings) on 4 vCPUs, summing to 2.9 min.", "r²SCAN single point, 2 runs (10 atoms, spin-polarised): 16 s (392 k-points) and 18 s (144 k-points, light settings) on 16 vCPUs (Intel Xeon).", "r²SCAN relaxation (5 atoms, 288 k-points, 5 steps): 12 s on 4 vCPUs (Intel Xeon).", "r²SCAN relaxation (10 atoms, 144 k-points, spin-polarised, 4 steps): 21 s on 16 vCPUs (Intel Xeon).", "r²SCAN single point with band energies (10 atoms, 392 k-points, bands at 111 k-points, spin-polarised): 28 s on 16 vCPUs (Intel Xeon).", "Together these used 35 vCPU-minutes."]}}